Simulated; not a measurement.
{"material": "amorphous Al₀.₈Sm₀.₂O₁.₅ on GaN", "family": "amorphous insulators on GaN and silicon carbide", "design": {"channel": "GaN", "host": "Al", "guest": "Sm", "share": 0.2, "nitrogen": 0}, "what": "one cell of amorphous Al₀.₈Sm₀.₂O₁.₅", "formula": "Al37Sm9O69", "method": "Quenched from the melt with the learned potential PET-MAD, which also gave the vibrations, and relaxed with its cell in r²SCAN (our DFT code). The gap with vibrations is from one snapshot, so its difference from the gap at rest is noisy. A gap is at Γ. It passes over one filled level for every 20 anions, and up to as many empty ones that are spread over fewer than ten atoms. Our DFT code is version 0.2.0, and VASP is version 6.6.1, in our patched build r10. PET-MAD gives forces in two ways, as the gradient of its energy and by a quicker direct prediction, which needn't agree with it. This cell was quenched with the gradient, and the glasses in the method's own check against measurements with the direct forces. The optical permittivity is from r²SCAN in VASP.", "check_against_measurements": {"summary": "Barriers for holes were compared with 18 photoemission values from three groups, mostly of simple oxides on GaN. A change of insulator within one group's values was 0.63 eV off, against 1.03 eV for predicting no change, but among the metal oxides alone it was hardly better than predicting no change. Barriers for electrons failed the same check (1.6 eV off, no better than no change), and oxynitrides, the interface's own dipole and the other properties are unchecked.", "properties": {"barrier for holes": {"bar": "missed, with an error in a change of 0.63 eV, where 0.5 was allowed and predicting no change gives 1.03", "least_change_taken_as_resolved": "0.65 eV"}}, "failed": {"barrier for electrons": "an error in a change of 1.63 eV, against a bar of 0.50 and 1.60 for predicting no change"}}, "known_limit": "Against 12 measured cases on GaN and SiC, ten of this method's conduction edges were within about 0.8 eV, as often high as low. MgO's was about 3 eV too low, and that of an oxide of Al and Ti 1.5 eV too high. So a change in the barrier for electrons between insulators was no better than predicting none. Where our DFT code holds a lanthanide's 4f shell in the core, it uses pslibrary's PAW files with an added f projector. That projector was set by agreement with VASP, so a repeat in VASP isn't wholly independent.", "caveats": ["The learned potential treated Sm as Y. DFT has Sm with its 4f shell in the core, so the edges leave out any 4f levels.", "By our own rule, a cell is partly crystallised if its cations' strongest Bragg peak is over half a perfect crystal's. Glassy ones have 0.15 to 0.4 of it, and some lie between.", "The hybrid's gaps of these glasses can miss those of real films by about 2 eV either way. Silica's is 9.9 eV against a measured 8.9 (Afanas'ev and Stesmans, 2000), and MgO's barriers on GaN are 2.3 eV for holes and 0.1 for electrons, against a measured 1.2 and 2.8 (Supardan and colleagues, 2019)."], "quench_ps": 13.8, "partly_crystallised": false, "density_g_cm3": 4.07, "optical_permittivity_zz": 2.982, "gap_ev": {"r2scan": 4.45, "hse06": 5.52, "dielectric_dependent_pbe0": 7.098, "dielectric_dependent_pbe0_with_vibrations": 6.74}, "cations": {"Al": {"anions_around": 4.432, "median_bond_angstrom": 1.794}, "Sm": {"anions_around": 7.0, "median_bond_angstrom": 2.411}}, "largest_force_left_ev_angstrom": 0.041, "structure_from_learned_potential": {"lattice_angstrom": [[11.128, 0.0, 0.0], [0.0, 11.128, 0.0], [0.0, 0.0, 11.128]], "sites_fractional": [["O", 0.5014, 0.1497, 0.6322], ["Al", 0.3155, 0.706, 0.207], ["Al", 0.9473, 0.9684, 0.942], ["O", 0.8862, 0.9495, 0.2062], ["O", 0.9786, 0.2139, 0.7418], ["O", 0.1063, 0.3845, 0.6135], ["O", 0.4027, 0.3468, 0.5428], ["Al", 0.8809, 0.121, 0.6619], ["O", 0.0066, 0.7702, 0.3659], ["O", 0.8558, 0.378, 0.4764], ["O", 0.0382, 0.3462, 0.3703], ["O", 0.8388, 0.7995, 0.5336], ["O", 0.2978, 0.2337, 0.0554], ["O", 0.9994, 0.5816, 0.4806], ["O", 0.6631, 0.9603, 0.2918], ["Al", 0.5739, 0.9327, 0.4136], ["Sm", 0.3684, 0.0349, 0.7609], ["O", 0.8644, 0.0986, 0.9927], ["O", 0.1009, 0.6086, 0.9327], ["Sm", 0.399, 0.4907, 0.4105], ["Al", 0.1219, 0.0855, 0.2627], ["Al", 0.2669, 0.6367, 0.9478], ["Al", 0.0067, 0.4286, 0.5081], ["Sm", 0.369, 0.797, 0.5263], ["Al", 0.6799, 0.8718, 0.9021], ["O", 0.0123, 0.0932, 0.3761], ["Al", 0.9656, 0.6757, 0.8855], ["Al", 0.697, 0.5628, 0.2478], ["Al", 0.4568, 0.5327, 0.0897], ["O", 0.6485, 0.1505, 0.0986], ["O", 0.1971, 0.2884, 0.8464], ["O", 0.4669, 0.9124, 0.6488], ["O", 0.8779, 0.6416, 0.0168], ["O", 0.7448, 0.5963, 0.5336], ["O", 0.4404, 0.169, 0.8985], ["Al", 0.5439, 0.7505, 0.0637], ["O", 0.6386, 0.7258, 0.928], ["O", 0.6268, 0.4702, 0.3607], ["O", 0.2086, 0.9588, 0.1996], ["Al", 0.2874, 0.2858, 0.2027], ["O", 0.199, 0.1239, 0.6623], ["Al", 0.5054, 0.311, 0.6657], ["O", 0.2919, 0.6603, 0.7876], ["O", 0.1861, 0.7219, 0.5654], ["Al", 0.8871, 0.0999, 0.1545], ["O", 0.0328, 0.8637, 0.0249], ["O", 0.7621, 0.4444, 0.1634], ["O", 0.3693, 0.5597, 0.2165], ["Al", 0.8368, 0.4854, 0.0308], ["Al", 0.6655, 0.1688, 0.5434], ["Al", 0.6162, 0.97, 0.6779], ["Al", 0.1741, 0.7491, 0.7158], ["O", 0.6431, 0.332, 0.577], ["O", 0.8033, 0.6665, 0.2987], ["O", 0.4251, 0.6565, 0.9933], ["Al", 0.1878, 0.895, 0.0493], ["O", 0.4202, 0.3249, 0.2804], ["Al", 0.6855, 0.7397, 0.5607], ["Al", 0.5729, 0.4347, 0.8716], ["O", 0.2655, 0.7567, 0.3474], ["O", 0.4088, 0.4107, 0.7813], ["Sm", 0.4007, 0.1839, 0.4387], ["Sm", 0.9494, 0.7509, 0.1755], ["O", 0.2021, 0.5312, 0.3886], ["O", 0.571, 0.7818, 0.462], ["Al", 0.3347, 0.3384, 0.9222], ["Al", 0.7149, 0.4455, 0.4968], ["O", 0.2692, 0.4794, 0.9899], ["O", 0.8431, 0.6629, 0.7758], ["O", 0.5922, 0.1843, 0.3979], ["O", 0.9534, 0.9751, 0.6564], ["O", 0.695, 0.8249, 0.6984], ["Al", 0.1331, 0.6776, 0.4251], ["O", 0.6637, 0.9986, 0.525], ["Al", 0.8731, 0.8225, 0.7082], ["O", 0.8275, 0.2015, 0.2631], ["Al", 0.3745, 0.1, 0.0249], ["O", 0.4931, 0.403, 0.0073], ["O", 0.0679, 0.0361, 0.8691], ["Sm", 0.656, 0.1572, 0.8973], ["O", 0.2953, 0.977, 0.9647], ["O", 0.8362, 0.1526, 0.5095], ["O", 0.2224, 0.8997, 0.7149], ["Sm", 0.0446, 0.2224, 0.9541], ["O", 0.7232, 0.4823, 0.9177], ["Al", 0.108, 0.4895, 0.0506], ["O", 0.027, 0.7727, 0.7694], ["O", 0.419, 0.6088, 0.5725], ["Al", 0.3628, 0.9405, 0.2466], ["O", 0.0545, 0.5724, 0.1847], ["Al", 0.1058, 0.4607, 0.2866], ["O", 0.044, 0.1357, 0.1346], ["O", 0.8355, 0.8891, 0.8652], ["O", 0.5687, 0.5654, 0.7703], ["O", 0.2299, 0.7419, 0.0748], ["O", 0.5894, 0.6176, 0.1462], ["Al", 0.6049, 0.0109, 0.157], ["Al", 0.4126, 0.5662, 0.723], ["Al", 0.1028, 0.0055, 0.7175], ["Al", 0.7048, 0.62, 0.8364], ["O", 0.4454, 0.0479, 0.1593], ["Al", 0.9185, 0.2373, 0.3906], ["O", 0.417, 0.9675, 0.3948], ["O", 0.2472, 0.17, 0.3044], ["Sm", 0.859, 0.9655, 0.4011], ["O", 0.1666, 0.3799, 0.1683], ["O", 0.5864, 0.9821, 0.8384], ["O", 0.9738, 0.4052, 0.0041], ["Sm", 0.6402, 0.2894, 0.2405], ["Al", 0.8828, 0.6754, 0.4386], ["O", 0.6274, 0.8943, 0.0553], ["O", 0.7309, 0.1052, 0.7084], ["Al", 0.13, 0.2645, 0.7029], ["O", 0.6083, 0.306, 0.796], ["O", 0.435, 0.8115, 0.1833]]}, "structure_after_r2scan": {"lattice_angstrom": [[10.963, 0.116, -0.283], [0.116, 11.331, 0.113], [-0.283, 0.113, 11.36]], "sites_fractional": [["O", 0.5147, 0.1474, 0.6286], ["Al", 0.314, 0.7124, 0.2088], ["Al", 0.947, 0.972, 0.9391], ["O", 0.8737, 0.9567, 0.2], ["O", 0.9797, 0.2145, 0.7414], ["O", 0.1144, 0.3788, 0.6127], ["O", 0.415, 0.3515, 0.5481], ["Al", 0.8861, 0.1211, 0.6598], ["O", 0.9987, 0.7708, 0.3675], ["O", 0.8676, 0.3719, 0.4705], ["O", 0.049, 0.3409, 0.3691], ["O", 0.8416, 0.7897, 0.5385], ["O", 0.3024, 0.239, 0.0532], ["O", 0.9991, 0.5755, 0.4726], ["O", 0.6624, 0.9438, 0.2973], ["Al", 0.5754, 0.9226, 0.416], ["Sm", 0.3746, 0.0324, 0.7684], ["O", 0.8666, 0.1032, 0.9783], ["O", 0.0933, 0.6093, 0.938], ["Sm", 0.4053, 0.5019, 0.414], ["Al", 0.121, 0.083, 0.258], ["Al", 0.2578, 0.6422, 0.9501], ["Al", 0.0186, 0.4249, 0.5001], ["Sm", 0.3579, 0.8041, 0.5271], ["Al", 0.6797, 0.869, 0.9028], ["O", 0.0255, 0.0898, 0.3776], ["Al", 0.9551, 0.6711, 0.8825], ["Al", 0.6981, 0.5588, 0.2468], ["Al", 0.4476, 0.5345, 0.09], ["O", 0.6859, 0.1294, 0.1052], ["O", 0.1974, 0.2956, 0.8498], ["O", 0.4667, 0.922, 0.6421], ["O", 0.869, 0.6417, 0.0114], ["O", 0.7462, 0.5895, 0.531], ["O", 0.4574, 0.158, 0.9092], ["Al", 0.5406, 0.7484, 0.0602], ["O", 0.6294, 0.7284, 0.9233], ["O", 0.6332, 0.4658, 0.357], ["O", 0.2137, 0.9599, 0.1983], ["Al", 0.2862, 0.285, 0.1987], ["O", 0.1969, 0.1236, 0.6747], ["Al", 0.5308, 0.303, 0.6509], ["O", 0.2775, 0.6624, 0.7918], ["O", 0.1704, 0.7259, 0.5634], ["Al", 0.8645, 0.106, 0.1456], ["O", 0.0312, 0.8743, 0.0326], ["O", 0.7665, 0.446, 0.1654], ["O", 0.3706, 0.568, 0.2167], ["Al", 0.8317, 0.4887, 0.0341], ["Al", 0.6783, 0.1628, 0.5325], ["Al", 0.619, 0.976, 0.6704], ["Al", 0.163, 0.7508, 0.7109], ["O", 0.6645, 0.323, 0.5716], ["O", 0.798, 0.6645, 0.2994], ["O", 0.4195, 0.6589, 0.9923], ["Al", 0.1887, 0.9001, 0.0507], ["O", 0.4154, 0.329, 0.2824], ["Al", 0.6894, 0.7311, 0.5673], ["Al", 0.5562, 0.4384, 0.8734], ["O", 0.2593, 0.743, 0.3477], ["O", 0.3929, 0.4348, 0.8103], ["Sm", 0.4007, 0.1852, 0.4383], ["Sm", 0.9415, 0.7552, 0.1717], ["O", 0.199, 0.5246, 0.3903], ["O", 0.5685, 0.7766, 0.4699], ["Al", 0.3253, 0.3573, 0.9315], ["Al", 0.727, 0.4399, 0.4921], ["O", 0.2676, 0.4883, 0.0064], ["O", 0.8298, 0.6589, 0.7768], ["O", 0.5961, 0.1858, 0.3933], ["O", 0.9531, 0.974, 0.6611], ["O", 0.6973, 0.83, 0.6915], ["Al", 0.1289, 0.6709, 0.4238], ["O", 0.6662, 0.9979, 0.5203], ["Al", 0.8689, 0.8242, 0.7085], ["O", 0.8314, 0.2042, 0.2656], ["Al", 0.3802, 0.1048, 0.0264], ["O", 0.494, 0.4032, 0.0179], ["O", 0.0712, 0.0322, 0.8719], ["Sm", 0.6654, 0.1575, 0.8904], ["O", 0.2988, 0.9822, 0.9749], ["O", 0.8467, 0.1487, 0.5066], ["O", 0.2185, 0.8959, 0.7158], ["Sm", 0.0451, 0.2261, 0.9591], ["O", 0.7116, 0.4815, 0.9241], ["Al", 0.1023, 0.4944, 0.0553], ["O", 0.0188, 0.7664, 0.7701], ["O", 0.404, 0.6136, 0.5813], ["Al", 0.3746, 0.9502, 0.2372], ["O", 0.0513, 0.5709, 0.1853], ["Al", 0.1059, 0.4561, 0.2838], ["O", 0.0309, 0.1355, 0.1368], ["O", 0.8362, 0.8839, 0.8687], ["O", 0.5603, 0.5684, 0.7704], ["O", 0.2268, 0.7464, 0.0732], ["O", 0.5881, 0.6167, 0.1434], ["Al", 0.6221, 0.9984, 0.1581], ["Al", 0.399, 0.5719, 0.7295], ["Al", 0.1034, 0.006, 0.7252], ["Al", 0.6955, 0.618, 0.8428], ["O", 0.4624, 0.0541, 0.1582], ["Al", 0.9291, 0.233, 0.3895], ["O", 0.4187, 0.9664, 0.3875], ["O", 0.2506, 0.1657, 0.2904], ["Sm", 0.868, 0.9598, 0.4], ["O", 0.1606, 0.3776, 0.166], ["O", 0.5943, 0.9821, 0.8295], ["O", 0.9689, 0.411, 0.0034], ["Sm", 0.6346, 0.2889, 0.2316], ["Al", 0.8787, 0.673, 0.4388], ["O", 0.6268, 0.8882, 0.0529], ["O", 0.7361, 0.1054, 0.7004], ["Al", 0.1304, 0.2643, 0.709], ["O", 0.5983, 0.317, 0.7926], ["O", 0.4336, 0.8152, 0.1818]]}, "run_times": ["r²SCAN and HSE06 on the channel's crystal in our DFT code (4 atoms): 11 s on 16 vCPUs (Intel Xeon).", "melt and quench of the insulator on the channel with PET-MAD, 10 runs (302 atoms): 1,147 to 1,619 s each on 16 vCPUs (AMD EPYC, Intel Xeon).", "r²SCAN relaxation of the stack in our DFT code, 10 runs (392 atoms): 365 to 788 s each on 16 vCPUs (AMD EPYC, Intel Xeon).", "melt, quench and vibrations of the glass with PET-MAD, on its energy's gradient, 6 runs (115 atoms): 4,555 to 4,854 s each on 4 vCPUs (AMD EPYC).", "r²SCAN relaxation of the glass in our DFT code, 6 runs (115 atoms): 81 to 290 s each on 16 vCPUs (AMD EPYC, Intel Xeon).", "levels of the glass in our DFT code, once with HSE06 and twice with dielectric-dependent PBE0, 6 runs (115 atoms): 168 to 233 s each on 16 vCPUs (AMD EPYC)."]}